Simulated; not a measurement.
{"formula": "CaFeGaO4", "space_group": "Cmcm", "property": "electric field gradients and quadrupole couplings", "method": {"name": "r²SCAN+U (U = 2.5 eV on Fe)", "program": "dft", "known_error": "In our tests on 74 crystals, none a known magnet or with a U, 83 quadrupole couplings lay typically 10% from the measured ones, but small ones can be far off, and in four salts with nearly degenerate d orbitals Fe's Mössbauer splittings were mostly 1.6 to 3 times too large."}, "notes": ["The gradients are for atoms at rest. Vzz is the tensor's principal value of largest size. A coupling is the size of eQVzz/h, for the isotope's tabulated quadrupole moment Q (Stone, IAEA, INDC(NDS)-0833, 2021). A site's number counts its element's sites in the structure's order.", "The gradients are those of the magnetic state, whose order, uneven filling of the orbitals or slight distortion can give a site a gradient or an asymmetry that the structure's symmetry forbids. Where it makes a site's atoms differ, the largest is given. An NQR line leaves out the hyperfine field of that order, which would split it.", "The remaining notes are on the crystal's structure and ground state.", "In our tests on oxides, the gap in r²SCAN with a U missed measured ones by 0.5 eV on average, and was about as often too wide as too narrow.", "r²SCAN+U can choose the wrong magnetic order, or give one to a crystal that really has none."], "caution": "Some of these results are doubtful; see the notes after them.", "values": {"sites": {"Ca": {"Vzz_1e21_V_per_m2": 2.1, "asymmetry": 0.82, "isotope": "43Ca", "quadrupole_coupling_size_MHz": 2.07, "highest_NQR_line_MHz": 0.411}, "Fe": {"Vzz_1e21_V_per_m2": -6.08, "asymmetry": 0.96}, "Ga": {"Vzz_1e21_V_per_m2": 5.78, "asymmetry": 0.71, "Vzz_axis": "along a", "isotope": "69Ga", "quadrupole_coupling_size_MHz": 23.9, "highest_NQR_line_MHz": 12.9}, "O1": {"Vzz_1e21_V_per_m2": 7.6, "asymmetry": 0.55, "isotope": "17O", "quadrupole_coupling_size_MHz": 4.7, "highest_NQR_line_MHz": 1.34}, "O2": {"Vzz_1e21_V_per_m2": -5.32, "asymmetry": 0.59, "isotope": "17O", "quadrupole_coupling_size_MHz": 3.29, "highest_NQR_line_MHz": 0.932}}}, "structure": {"cell": {"a": 6.106, "b": 9.284, "c": 6.403}, "sites": [["Ca", "4a", 0, 0, 0], ["Fe", "4c", 0, 0.353, 0.25], ["Ga", "4c", 0, 0.646, 0.25], ["O", "8f", 0, 0.2523, 0.5046], ["O", "8g", 0.2206, 0.5023, 0.25]], "relaxed_in": "r²SCAN+U (U = 2.5 eV on Fe)", "starting_structure": "a calculated one from the Alexandria database"}, "ground_state": {"method": "r²SCAN+U", "program": "dft", "energy_above_hull_meV_per_atom": 73, "magnetic_order": "antiferromagnetic"}, "notes_on_the_results": {"notes": ["By Löwdin's projections, Ga's p orbital along the axis of Vzz holds 0.43 electrons, and the two across it 0.46 each on average. These counts move charge from anions to cations, so they compare only between sites with like neighbours, and to about 0.03 electron. In our tests an imbalance of under 0.2 electron followed the gradient poorly.", "Where the asymmetry is near 1, Vzz's sign and axis say little."]}, "run_times": {"this_property": ["r²SCAN+U single point with electric field gradients (28 atoms, 96 k-points, spin-polarised): 25 s on 16 vCPUs (AMD EPYC).", "r²SCAN+U single point (28 atoms, 96 k-points, spin-polarised): 53 s on 16 vCPUs (Intel Xeon).", "Together these used 21 vCPU-minutes."]}}